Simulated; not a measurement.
{"material": "amorphous Al₀.₆Mg₀.₄O₁.₃ on 4H-SiC", "family": "amorphous insulators on GaN and silicon carbide", "design": {"channel": "4H-SiC", "host": "Al", "guest": "Mg", "share": 0.4, "nitrogen": 0}, "what": "one periodic stack of amorphous Al₀.₆Mg₀.₄O₁.₃ and 4H-SiC(0001), with two interfaces", "formula": "Al30Mg20C120H24O77Si120", "method": "Quenched from the melt with the learned potential PET-MAD, and partly relaxed in r²SCAN with the channel's inner planes held. The barriers use this stack's line-up, HSE06 edges for the channel, and dielectric-dependent PBE0 edges for the vibrating glass. The channel is two mirrored halves, whose backs are capped with hydrogen and face each other across a gap.", "check_against_measurements": {"summary": "Barriers for holes were compared with 18 photoemission values from three groups, mostly of simple oxides on GaN. A change of insulator within one group's values was 0.63 eV off, against 1.03 eV for predicting no change, but among the metal oxides alone it was hardly better than predicting no change. Barriers for electrons failed the same check (1.6 eV off, no better than no change), and oxynitrides, the interface's own dipole and the other properties are unchecked.", "properties": {"barrier for holes": {"bar": "missed, with an error in a change of 0.63 eV, where 0.5 was allowed and predicting no change gives 1.03", "least_change_taken_as_resolved": "0.65 eV"}}, "failed": {"barrier for electrons": "an error in a change of 1.63 eV, against a bar of 0.50 and 1.60 for predicting no change"}}, "known_limit": "Against 12 measured cases on GaN and SiC, ten of this method's conduction edges were within about 0.8 eV, as often high as low. MgO's was about 3 eV too low, and that of an oxide of Al and Ti 1.5 eV too high. So a change in the barrier for electrons between insulators was no better than predicting none.", "caveats": ["By our own rule, a cell is partly crystallised if its cations' strongest Bragg peak is over half a perfect crystal's. Glassy ones have 0.15 to 0.4 of it, and some lie between.", "The hybrid's gaps of these glasses can miss those of real films by about 2 eV either way. Silica's is 9.9 eV against a measured 8.9 (Afanas'ev and Stesmans, 2000), and MgO's barriers on GaN are 2.3 eV for holes and 0.1 for electrons, against a measured 1.2 and 2.8 (Supardan and colleagues, 2019)."], "against_photoemission": "This very pair wasn't compared. In the check's Al₂O₃ on 4H-SiC, the insulator's conduction edge over the channel's valence edge is 0.82 eV below one group's measured value, and the barrier for holes is 0.71 eV above one group's measured value. This design may miss by another amount.", "quench_ps": 13.8, "partly_crystallised": false, "strongest_bragg_peak_of_the_cations": 0.278, "barriers_ev": {"electrons": 1.017, "holes": 2.699}, "r2scan_gap_at_one_k_point_ev": 2.234, "largest_force_left_ev_angstrom": 0.09, "structure_from_learned_potential": {"lattice_angstrom": [[9.228, 5.328, 0.0], [-9.228, 5.328, 0.0], [0.0, 0.0, 44.913]], "sites_fractional": [["Si", 0.9999, 0.5028, 0.6099], ["Si", 0.1641, 0.8332, 0.61], ["Si", 0.999, 0.9995, 0.6089], ["Si", 0.165, 0.3321, 0.61], ["Si", 0.3312, 0.6631, 0.61], ["Si", 0.329, 0.1658, 0.6099], ["Si", 0.4966, 0.4987, 0.6094], ["Si", 0.6635, 0.8308, 0.6091], ["Si", 0.4944, 0.9944, 0.6118], ["Si", 0.6671, 0.3327, 0.6111], ["Si", 0.8303, 0.6672, 0.6104], ["Si", 0.8285, 0.1687, 0.6109], ["C", 0.1668, 0.6674, 0.5965], ["C", 0.3316, 0.9996, 0.5968], ["C", 0.1644, 0.1668, 0.5953], ["C", 0.3305, 0.4978, 0.5957], ["C", 0.4969, 0.8308, 0.5962], ["C", 0.4993, 0.3324, 0.5972], ["C", 0.6641, 0.6648, 0.5958], ["C", 0.8307, 0.0013, 0.597], ["C", 0.6612, 0.1636, 0.5971], ["C", 0.8321, 0.5008, 0.5965], ["C", 0.9974, 0.8316, 0.5958], ["C", 0.9979, 0.3335, 0.5969], ["Si", 0.1667, 0.6668, 0.5541], ["Si", 0.3332, 0.0001, 0.5544], ["Si", 0.1663, 0.1668, 0.5537], ["Si", 0.3328, 0.4997, 0.5538], ["Si", 0.4993, 0.833, 0.5541], ["Si", 0.5001, 0.3331, 0.5544], ["Si", 0.6662, 0.6662, 0.5538], ["Si", 0.8328, 0.0006, 0.5542], ["Si", 0.6654, 0.1658, 0.5545], ["Si", 0.8331, 0.5003, 0.5542], ["Si", 0.9996, 0.8327, 0.5539], ["Si", 0.9995, 0.3332, 0.5543], ["C", 0.1667, 0.5, 0.5402], ["C", 0.3333, 0.8333, 0.5402], ["C", 0.1667, 1.0, 0.5402], ["C", 0.3333, 0.3333, 0.5402], ["C", 0.5, 0.6667, 0.5402], ["C", 0.5, 0.1667, 0.5402], ["C", 0.6667, 0.5, 0.5402], ["C", 0.8333, 0.8333, 0.5402], ["C", 0.6667, 1.0, 0.5402], ["C", 0.8333, 0.3333, 0.5402], ["C", 0.0, 0.6667, 0.5402], ["C", 0.0, 0.1667, 0.5402], ["Si", 0.1667, 0.5, 0.498], ["Si", 0.3333, 0.8333, 0.498], ["Si", 0.1667, 1.0, 0.498], ["Si", 0.3333, 0.3333, 0.498], ["Si", 0.5, 0.6667, 0.498], ["Si", 0.5, 0.1667, 0.498], ["Si", 0.6667, 0.5, 0.498], ["Si", 0.8333, 0.8333, 0.498], ["Si", 0.6667, 1.0, 0.498], ["Si", 0.8333, 0.3333, 0.498], ["Si", 0.0, 0.6667, 0.498], ["Si", 0.0, 0.1667, 0.498], ["C", 0.1667, 0.6667, 0.484], ["C", 0.3333, 0.0, 0.484], ["C", 0.1667, 0.1667, 0.484], ["C", 0.3333, 0.5, 0.484], ["C", 0.5, 0.8333, 0.484], ["C", 0.5, 0.3333, 0.484], ["C", 0.6667, 0.6667, 0.484], ["C", 0.8333, 0.0, 0.484], ["C", 0.6667, 0.1667, 0.484], ["C", 0.8333, 0.5, 0.484], ["C", 0.0, 0.8333, 0.484], ["C", 0.0, 0.3333, 0.484], ["Si", 0.1667, 0.6667, 0.442], ["Si", 0.3333, 0.0, 0.442], ["Si", 0.1667, 0.1667, 0.442], ["Si", 0.3333, 0.5, 0.442], ["Si", 0.5, 0.8333, 0.442], ["Si", 0.5, 0.3333, 0.442], ["Si", 0.6667, 0.6667, 0.442], ["Si", 0.8333, 0.0, 0.442], ["Si", 0.6667, 0.1667, 0.442], ["Si", 0.8333, 0.5, 0.442], ["Si", 0.0, 0.8333, 0.442], ["Si", 0.0, 0.3333, 0.442], ["C", 1.0, 0.5, 0.4281], ["C", 0.1667, 0.8333, 0.4281], ["C", 0.0, 0.0, 0.4281], ["C", 0.1667, 0.3333, 0.4281], ["C", 0.3333, 0.6667, 0.4281], ["C", 0.3333, 0.1667, 0.4281], ["C", 0.5, 0.5, 0.4281], ["C", 0.6667, 0.8333, 0.4281], ["C", 0.5, 1.0, 0.4281], ["C", 0.6667, 0.3333, 0.4281], ["C", 0.8333, 0.6667, 0.4281], ["C", 0.8333, 0.1667, 0.4281], ["Si", 1.0, 0.5, 0.3859], ["Si", 0.1667, 0.8333, 0.3859], ["Si", 0.0, 0.0, 0.3859], ["Si", 0.1667, 0.3333, 0.3859], ["Si", 0.3333, 0.6667, 0.3859], ["Si", 0.3333, 0.1667, 0.3859], ["Si", 0.5, 0.5, 0.3859], ["Si", 0.6667, 0.8333, 0.3859], ["Si", 0.5, 1.0, 0.3859], ["Si", 0.6667, 0.3333, 0.3859], ["Si", 0.8333, 0.6667, 0.3859], ["Si", 0.8333, 0.1667, 0.3859], ["C", 0.1667, 0.6667, 0.3719], ["C", 0.3333, 0.0, 0.3719], ["C", 0.1667, 0.1667, 0.3719], ["C", 0.3333, 0.5, 0.3719], ["C", 0.5, 0.8333, 0.3719], ["C", 0.5, 0.3333, 0.3719], ["C", 0.6667, 0.6667, 0.3719], ["C", 0.8333, 0.0, 0.3719], ["C", 0.6667, 0.1667, 0.3719], ["C", 0.8333, 0.5, 0.3719], ["C", 0.0, 0.8333, 0.3719], ["C", 0.0, 0.3333, 0.3719], ["H", 0.1667, 0.6667, 0.3481], ["H", 0.3333, 0.0, 0.3481], ["H", 0.1667, 0.1667, 0.3481], ["H", 0.3333, 0.5, 0.3481], ["H", 0.5, 0.8333, 0.3481], ["H", 0.5, 0.3333, 0.3481], ["H", 0.6667, 0.6667, 0.3481], ["H", 0.8333, 0.0, 0.3481], ["H", 0.6667, 0.1667, 0.3481], ["H", 0.8333, 0.5, 0.3481], ["H", 0.0, 0.8333, 0.3481], ["H", 0.0, 0.3333, 0.3481], ["Si", 0.0075, 0.5044, 0.9985], ["Si", 0.1702, 0.8437, 0.9994], ["Si", 0.002, 0.0117, 0.0017], ["Si", 0.1695, 0.3405, 0.9993], ["Si", 0.3374, 0.6765, 0.9987], ["Si", 0.3335, 0.1712, 0.999], ["Si", 0.5018, 0.5064, 0.0079], ["Si", 0.6712, 0.8478, 0.9981], ["Si", 0.4986, 0.0065, 0.9973], ["Si", 0.6733, 0.3394, 0.999], ["Si", 0.8364, 0.6705, 0.0004], ["Si", 0.8391, 0.1727, 0.0018], ["C", 0.1698, 0.6744, 0.013], ["C", 0.3362, 0.0075, 0.0139], ["C", 0.1714, 0.1758, 0.014], ["C", 0.3349, 0.507, 0.014], ["C", 0.5026, 0.8412, 0.0125], ["C", 0.5031, 0.3383, 0.013], ["C", 0.6688, 0.675, 0.013], ["C", 0.8345, 0.0047, 0.0156], ["C", 0.6674, 0.1703, 0.0131], ["C", 0.8387, 0.5045, 0.0136], ["C", 0.0017, 0.8405, 0.0138], ["C", 0.0055, 0.3398, 0.0148], ["Si", 0.167, 0.6683, 0.0554], ["Si", 0.3338, 0.0009, 0.0558], ["Si", 0.1672, 0.168, 0.0561], ["Si", 0.3326, 0.501, 0.0568], ["Si", 0.5005, 0.8356, 0.0552], ["Si", 0.5004, 0.333, 0.0564], ["Si", 0.6676, 0.6691, 0.0565], ["Si", 0.8331, 0.0005, 0.0567], ["Si", 0.6664, 0.1668, 0.0555], ["Si", 0.8351, 0.5004, 0.0557], ["Si", 0.0008, 0.8344, 0.0559], ["Si", 0.0009, 0.3344, 0.0562], ["C", 0.1667, 0.5, 0.07], ["C", 0.3333, 0.8333, 0.07], ["C", 0.1667, 1.0, 0.07], ["C", 0.3333, 0.3333, 0.07], ["C", 0.5, 0.6667, 0.07], ["C", 0.5, 0.1667, 0.07], ["C", 0.6667, 0.5, 0.07], ["C", 0.8333, 0.8333, 0.07], ["C", 0.6667, 1.0, 0.07], ["C", 0.8333, 0.3333, 0.07], ["C", 0.0, 0.6667, 0.07], ["C", 0.0, 0.1667, 0.07], ["Si", 0.1667, 0.5, 0.1121], ["Si", 0.3333, 0.8333, 0.1121], ["Si", 0.1667, 1.0, 0.1121], ["Si", 0.3333, 0.3333, 0.1121], ["Si", 0.5, 0.6667, 0.1121], ["Si", 0.5, 0.1667, 0.1121], ["Si", 0.6667, 0.5, 0.1121], ["Si", 0.8333, 0.8333, 0.1121], ["Si", 0.6667, 1.0, 0.1121], ["Si", 0.8333, 0.3333, 0.1121], ["Si", 0.0, 0.6667, 0.1121], ["Si", 0.0, 0.1667, 0.1121], ["C", 0.1667, 0.6667, 0.1262], ["C", 0.3333, 0.0, 0.1262], ["C", 0.1667, 0.1667, 0.1262], ["C", 0.3333, 0.5, 0.1262], ["C", 0.5, 0.8333, 0.1262], ["C", 0.5, 0.3333, 0.1262], ["C", 0.6667, 0.6667, 0.1262], ["C", 0.8333, 0.0, 0.1262], ["C", 0.6667, 0.1667, 0.1262], ["C", 0.8333, 0.5, 0.1262], ["C", 0.0, 0.8333, 0.1262], ["C", 0.0, 0.3333, 0.1262], ["Si", 0.1667, 0.6667, 0.1682], ["Si", 0.3333, 0.0, 0.1682], ["Si", 0.1667, 0.1667, 0.1682], ["Si", 0.3333, 0.5, 0.1682], ["Si", 0.5, 0.8333, 0.1682], ["Si", 0.5, 0.3333, 0.1682], ["Si", 0.6667, 0.6667, 0.1682], ["Si", 0.8333, 0.0, 0.1682], ["Si", 0.6667, 0.1667, 0.1682], ["Si", 0.8333, 0.5, 0.1682], ["Si", 0.0, 0.8333, 0.1682], ["Si", 0.0, 0.3333, 0.1682], ["C", 1.0, 0.5, 0.1821], ["C", 0.1667, 0.8333, 0.1821], ["C", 0.0, 0.0, 0.1821], ["C", 0.1667, 0.3333, 0.1821], ["C", 0.3333, 0.6667, 0.1821], ["C", 0.3333, 0.1667, 0.1821], ["C", 0.5, 0.5, 0.1821], ["C", 0.6667, 0.8333, 0.1821], ["C", 0.5, 1.0, 0.1821], ["C", 0.6667, 0.3333, 0.1821], ["C", 0.8333, 0.6667, 0.1821], ["C", 0.8333, 0.1667, 0.1821], ["Si", 1.0, 0.5, 0.2242], ["Si", 0.1667, 0.8333, 0.2242], ["Si", 0.0, 0.0, 0.2242], ["Si", 0.1667, 0.3333, 0.2242], ["Si", 0.3333, 0.6667, 0.2242], ["Si", 0.3333, 0.1667, 0.2242], ["Si", 0.5, 0.5, 0.2242], ["Si", 0.6667, 0.8333, 0.2242], ["Si", 0.5, 1.0, 0.2242], ["Si", 0.6667, 0.3333, 0.2242], ["Si", 0.8333, 0.6667, 0.2242], ["Si", 0.8333, 0.1667, 0.2242], ["C", 0.1667, 0.6667, 0.2383], ["C", 0.3333, 0.0, 0.2383], ["C", 0.1667, 0.1667, 0.2383], ["C", 0.3333, 0.5, 0.2383], ["C", 0.5, 0.8333, 0.2383], ["C", 0.5, 0.3333, 0.2383], ["C", 0.6667, 0.6667, 0.2383], ["C", 0.8333, 0.0, 0.2383], ["C", 0.6667, 0.1667, 0.2383], ["C", 0.8333, 0.5, 0.2383], ["C", 0.0, 0.8333, 0.2383], ["C", 0.0, 0.3333, 0.2383], ["H", 0.1667, 0.6667, 0.2621], ["H", 0.3333, 0.0, 0.2621], ["H", 0.1667, 0.1667, 0.2621], ["H", 0.3333, 0.5, 0.2621], ["H", 0.5, 0.8333, 0.2621], ["H", 0.5, 0.3333, 0.2621], ["H", 0.6667, 0.6667, 0.2621], ["H", 0.8333, 0.0, 0.2621], ["H", 0.6667, 0.1667, 0.2621], ["H", 0.8333, 0.5, 0.2621], ["H", 0.0, 0.8333, 0.2621], ["H", 0.0, 0.3333, 0.2621], ["Al", 0.1295, 0.9417, 0.7731], ["O", 0.1835, 0.6962, 0.6968], ["Mg", 0.1634, 0.1969, 0.935], ["O", 0.5488, 0.9764, 0.7793], ["O", 0.7605, 0.4491, 0.7763], ["O", 0.9744, 0.3435, 0.6941], ["Mg", 0.4616, 0.1461, 0.7082], ["Al", 0.4143, 0.5338, 0.8329], ["O", 0.8795, 0.9867, 0.8037], ["O", 0.6803, 0.3454, 0.9632], ["O", 0.8524, 0.1729, 0.9659], ["O", 0.5976, 0.0737, 0.7126], ["O", 0.2195, 0.3874, 0.7848], ["O", 0.9992, 0.0285, 0.9653], ["O", 0.9659, 0.3603, 0.864], ["Al", 0.5098, 0.6273, 0.9], ["Mg", 0.653, 0.9933, 0.6772], ["O", 0.7834, 0.6971, 0.7785], ["Mg", 0.1692, 0.5071, 0.6789], ["O", 0.1314, 0.9434, 0.8604], ["O", 0.193, 0.0529, 0.9136], ["Al", 0.197, 0.736, 0.7374], ["O", 0.848, 0.0586, 0.8605], ["O", 0.7132, 0.4343, 0.8454], ["O", 0.4761, 0.0056, 0.9609], ["O", 0.8326, 0.4538, 0.9116], ["O", 0.4733, 0.3339, 0.6947], ["Al", 0.4945, 0.6593, 0.6683], ["Mg", 0.5489, 0.9647, 0.9194], ["Al", 0.9039, 0.1963, 0.8867], ["O", 0.9055, 0.9587, 0.9146], ["Al", 0.793, 0.0632, 0.8235], ["O", 0.7684, 0.1232, 0.9151], ["O", 0.8327, 0.6733, 0.9648], ["Mg", 0.828, 0.3154, 0.9407], ["Al", 0.6621, 0.0464, 0.7469], ["O", 0.3331, 0.6536, 0.647], ["O", 0.0015, 0.9958, 0.6451], ["Al", 0.3102, 0.3097, 0.6704], ["O", 0.488, 0.564, 0.7492], ["O", 0.8406, 0.8115, 0.8626], ["O", 0.159, 0.1537, 0.6909], ["Al", 0.5346, 0.3052, 0.8345], ["Mg", 0.7321, 0.5963, 0.8716], ["O", 0.0754, 0.2709, 0.9038], ["O", 0.8248, 0.1841, 0.648], ["O", 0.2545, 0.9095, 0.7549], ["O", 0.0376, 0.8049, 0.801], ["O", 0.6334, 0.576, 0.9099], ["O", 0.4867, 0.4982, 0.6465], ["O", 0.0228, 0.4904, 0.9625], ["O", 0.7132, 0.9082, 0.7479], ["O", 0.3342, 0.4704, 0.6944], ["Al", 0.996, 0.6041, 0.9021], ["O", 0.4779, 0.7963, 0.6905], ["O", 0.5573, 0.2115, 0.8046], ["O", 0.9884, 0.8505, 0.6897], ["O", 0.4126, 0.2074, 0.8612], ["Mg", 0.8905, 0.4179, 0.7305], ["O", 0.3023, 0.9828, 0.6904], ["O", 0.8261, 0.4805, 0.694], ["Al", 0.7312, 0.2789, 0.7882], ["Mg", 0.9837, 0.8502, 0.9469], ["Mg", 0.0709, 0.3923, 0.8165], ["Mg", 0.6115, 0.5073, 0.7759], ["Mg", 0.3942, 0.0256, 0.7914], ["O", 0.0011, 0.5072, 0.6468], ["O", 0.4313, 0.6578, 0.8039], ["Al", 0.8511, 0.3621, 0.6683], ["Mg", 0.5586, 0.7467, 0.7255], ["Mg", 0.1361, 0.7624, 0.8347], ["O", 0.238, 0.4611, 0.8474], ["O", 0.6878, 0.8764, 0.9623], ["O", 0.625, 0.9067, 0.8335], ["O", 0.4011, 0.2982, 0.7525], ["O", 0.5487, 0.6255, 0.8594], ["O", 0.3286, 0.168, 0.9627], ["O", 0.6472, 0.6733, 0.6916], ["O", 0.6868, 0.3423, 0.6475], ["O", 0.4857, 0.973, 0.6481], ["O", 0.3285, 0.5121, 0.9103], ["Al", 0.3384, 0.8454, 0.6756], ["O", 0.8236, 0.6734, 0.6473], ["Al", 0.3086, 0.2795, 0.7861], ["Mg", 0.6608, 0.4919, 0.6745], ["O", 0.1718, 0.8676, 0.9631], ["Al", 0.699, 0.8607, 0.8661], ["Al", 0.9967, 0.8994, 0.8903], ["O", 0.783, 0.2311, 0.7548], ["Al", 0.4201, 0.4162, 0.7229], ["O", 0.6595, 0.8175, 0.6459], ["Al", 0.1688, 0.4432, 0.8847], ["Al", 0.8921, 0.4611, 0.8458], ["Al", 0.922, 0.6221, 0.783], ["Al", 0.8337, 0.023, 0.9422], ["O", 0.3106, 0.166, 0.6463], ["O", 0.2349, 0.0973, 0.7954], ["O", 0.0178, 0.6188, 0.7501], ["O", 0.3175, 0.6794, 0.7487], ["Al", 0.3168, 0.0149, 0.9411], ["O", 0.9868, 0.6299, 0.8635], ["O", 0.4567, 0.4059, 0.8126], ["Mg", 0.9965, 0.6751, 0.6771], ["O", 0.164, 0.8362, 0.6467], ["Mg", 0.988, 0.1776, 0.6718], ["Mg", 0.9928, 0.0049, 0.7145], ["Mg", 0.724, 0.5132, 0.9368], ["Al", 0.8176, 0.8246, 0.6714], ["Al", 0.2982, 0.057, 0.8814], ["O", 0.583, 0.8206, 0.8976], ["O", 0.1844, 0.3577, 0.9628], ["Al", 0.8283, 0.8769, 0.7713], ["O", 0.8336, 0.9875, 0.6893], ["O", 0.3333, 0.862, 0.8204], ["Al", 0.478, 0.8442, 0.8088], ["O", 0.9926, 0.7596, 0.9116], ["O", 0.1336, 0.5625, 0.9082], ["O", 0.3897, 0.9951, 0.9061], ["O", 0.17, 0.3313, 0.647], ["O", 0.9953, 0.5349, 0.8117], ["Al", 0.3438, 0.5655, 0.7706], ["Mg", 0.9844, 0.9191, 0.8294], ["Al", 0.202, 0.5209, 0.9418], ["O", 0.8382, 0.2397, 0.8134], ["O", 0.3334, 0.6655, 0.9629], ["O", 1.0, 0.9593, 0.7539], ["Al", 0.1604, 0.9949, 0.6702]]}, "structure_after_r2scan": {"lattice_angstrom": [[9.228, 5.328, 0.0], [-9.228, 5.328, 0.0], [0.0, 0.0, 44.913]], "sites_fractional": [["Si", 0.9988, 0.4988, 0.6099], ["Si", 0.1629, 0.8292, 0.61], ["Si", 0.9981, 0.9955, 0.6091], ["Si", 0.164, 0.328, 0.61], ["Si", 0.3305, 0.6595, 0.61], ["Si", 0.3277, 0.1612, 0.6098], ["Si", 0.4953, 0.4946, 0.6095], ["Si", 0.663, 0.8275, 0.6091], ["Si", 0.4936, 0.9903, 0.612], ["Si", 0.6664, 0.329, 0.6109], ["Si", 0.8294, 0.6632, 0.6104], ["Si", 0.8274, 0.1644, 0.6106], ["C", 0.1659, 0.6639, 0.5966], ["C", 0.3308, 0.996, 0.5969], ["C", 0.1635, 0.1632, 0.5953], ["C", 0.3295, 0.4944, 0.5957], ["C", 0.4965, 0.8277, 0.5962], ["C", 0.4982, 0.3288, 0.5972], ["C", 0.6631, 0.6615, 0.5958], ["C", 0.8302, 0.9978, 0.5969], ["C", 0.6603, 0.1599, 0.597], ["C", 0.8316, 0.4977, 0.5963], ["C", 0.9966, 0.8284, 0.5958], ["C", 0.9972, 0.3302, 0.5968], ["Si", 0.1666, 0.6663, 0.5543], ["Si", 0.3332, 0.9994, 0.5545], ["Si", 0.1661, 0.1662, 0.5538], ["Si", 0.3326, 0.499, 0.5539], ["Si", 0.4993, 0.8324, 0.5542], ["Si", 0.4999, 0.3325, 0.5545], ["Si", 0.666, 0.6655, 0.554], ["Si", 0.8327, 1.0, 0.5543], ["Si", 0.665, 0.165, 0.5546], ["Si", 0.8331, 0.4999, 0.5543], ["Si", 0.9994, 0.8322, 0.554], ["Si", 0.9995, 0.3326, 0.5544], ["C", 0.1667, 0.5, 0.5402], ["C", 0.3333, 0.8333, 0.5402], ["C", 0.1667, 1.0, 0.5402], ["C", 0.3333, 0.3333, 0.5402], ["C", 0.5, 0.6667, 0.5402], ["C", 0.5, 0.1667, 0.5402], ["C", 0.6667, 0.5, 0.5402], ["C", 0.8333, 0.8333, 0.5402], ["C", 0.6667, 1.0, 0.5402], ["C", 0.8333, 0.3333, 0.5402], ["C", 0.0, 0.6667, 0.5402], ["C", 0.0, 0.1667, 0.5402], ["Si", 0.1667, 0.5, 0.498], ["Si", 0.3333, 0.8333, 0.498], ["Si", 0.1667, 1.0, 0.498], ["Si", 0.3333, 0.3333, 0.498], ["Si", 0.5, 0.6667, 0.498], ["Si", 0.5, 0.1667, 0.498], ["Si", 0.6667, 0.5, 0.498], ["Si", 0.8333, 0.8333, 0.498], ["Si", 0.6667, 1.0, 0.498], ["Si", 0.8333, 0.3333, 0.498], ["Si", 0.0, 0.6667, 0.498], ["Si", 0.0, 0.1667, 0.498], ["C", 0.1667, 0.6667, 0.484], ["C", 0.3333, 0.0, 0.484], ["C", 0.1667, 0.1667, 0.484], ["C", 0.3333, 0.5, 0.484], ["C", 0.5, 0.8333, 0.484], ["C", 0.5, 0.3333, 0.484], ["C", 0.6667, 0.6667, 0.484], ["C", 0.8333, 0.0, 0.484], ["C", 0.6667, 0.1667, 0.484], ["C", 0.8333, 0.5, 0.484], ["C", 0.0, 0.8333, 0.484], ["C", 0.0, 0.3333, 0.484], ["Si", 0.1667, 0.6667, 0.442], ["Si", 0.3333, 0.0, 0.442], ["Si", 0.1667, 0.1667, 0.442], ["Si", 0.3333, 0.5, 0.442], ["Si", 0.5, 0.8333, 0.442], ["Si", 0.5, 0.3333, 0.442], ["Si", 0.6667, 0.6667, 0.442], ["Si", 0.8333, 0.0, 0.442], ["Si", 0.6667, 0.1667, 0.442], ["Si", 0.8333, 0.5, 0.442], ["Si", 0.0, 0.8333, 0.442], ["Si", 0.0, 0.3333, 0.442], ["C", 1.0, 0.5, 0.4281], ["C", 0.1667, 0.8333, 0.4281], ["C", 0.0, 0.0, 0.4281], ["C", 0.1667, 0.3333, 0.4281], ["C", 0.3333, 0.6667, 0.4281], ["C", 0.3333, 0.1667, 0.4281], ["C", 0.5, 0.5, 0.4281], ["C", 0.6667, 0.8333, 0.4281], ["C", 0.5, 1.0, 0.4281], ["C", 0.6667, 0.3333, 0.4281], ["C", 0.8333, 0.6667, 0.4281], ["C", 0.8333, 0.1667, 0.4281], ["Si", 1.0, 0.5, 0.3859], ["Si", 0.1667, 0.8333, 0.3859], ["Si", 0.0, 0.0, 0.3859], ["Si", 0.1667, 0.3333, 0.3859], ["Si", 0.3333, 0.6667, 0.3859], ["Si", 0.3333, 0.1667, 0.3859], ["Si", 0.5, 0.5, 0.3859], ["Si", 0.6667, 0.8333, 0.3859], ["Si", 0.5, 1.0, 0.3859], ["Si", 0.6667, 0.3333, 0.3859], ["Si", 0.8333, 0.6667, 0.3859], ["Si", 0.8333, 0.1667, 0.3859], ["C", 0.1667, 0.6667, 0.3719], ["C", 0.3333, 0.0, 0.3719], ["C", 0.1667, 0.1667, 0.3719], ["C", 0.3333, 0.5, 0.3719], ["C", 0.5, 0.8333, 0.3719], ["C", 0.5, 0.3333, 0.3719], ["C", 0.6667, 0.6667, 0.3719], ["C", 0.8333, 0.0, 0.3719], ["C", 0.6667, 0.1667, 0.3719], ["C", 0.8333, 0.5, 0.3719], ["C", 0.0, 0.8333, 0.3719], ["C", 0.0, 0.3333, 0.3719], ["H", 0.1667, 0.6667, 0.3481], ["H", 0.3333, 0.0, 0.3481], ["H", 0.1667, 0.1667, 0.3481], ["H", 0.3333, 0.5, 0.3481], ["H", 0.5, 0.8333, 0.3481], ["H", 0.5, 0.3333, 0.3481], ["H", 0.6667, 0.6667, 0.3481], ["H", 0.8333, 0.0, 0.3481], ["H", 0.6667, 0.1667, 0.3481], ["H", 0.8333, 0.5, 0.3481], ["H", 0.0, 0.8333, 0.3481], ["H", 0.0, 0.3333, 0.3481], ["Si", 0.0057, 0.5011, 0.9983], ["Si", 0.1708, 0.8405, 0.9997], ["Si", 0.0015, 0.0081, 0.0014], ["Si", 0.1682, 0.3362, 0.9997], ["Si", 0.3359, 0.6721, 0.9983], ["Si", 0.3346, 0.1685, 0.9996], ["Si", 0.5018, 0.5037, 0.0075], ["Si", 0.6698, 0.8436, 0.9982], ["Si", 0.4988, 0.0033, 0.9977], ["Si", 0.6737, 0.3368, 0.9991], ["Si", 0.8381, 0.67, 0.0003], ["Si", 0.8383, 0.1696, 0.001], ["C", 0.1692, 0.671, 0.0129], ["C", 0.3366, 0.0047, 0.0143], ["C", 0.1708, 0.1722, 0.0141], ["C", 0.3347, 0.5041, 0.0139], ["C", 0.5013, 0.8373, 0.0124], ["C", 0.5037, 0.3363, 0.0132], ["C", 0.6691, 0.6727, 0.013], ["C", 0.8343, 0.0024, 0.0153], ["C", 0.6678, 0.168, 0.0131], ["C", 0.8385, 0.5031, 0.0136], ["C", 0.0026, 0.8389, 0.014], ["C", 0.0038, 0.3366, 0.0146], ["Si", 0.1669, 0.6677, 0.0552], ["Si", 0.3338, 0.0003, 0.0558], ["Si", 0.1669, 0.1672, 0.056], ["Si", 0.3327, 0.5006, 0.0566], ["Si", 0.5, 0.8346, 0.055], ["Si", 0.5005, 0.3329, 0.0564], ["Si", 0.6673, 0.6684, 0.0564], ["Si", 0.833, 0.0003, 0.0564], ["Si", 0.6667, 0.1664, 0.0554], ["Si", 0.8352, 0.5002, 0.0555], ["Si", 0.0009, 0.8342, 0.0559], ["Si", 0.0004, 0.3336, 0.056], ["C", 0.1667, 0.5, 0.07], ["C", 0.3333, 0.8333, 0.07], ["C", 0.1667, 1.0, 0.07], ["C", 0.3333, 0.3333, 0.07], ["C", 0.5, 0.6667, 0.07], ["C", 0.5, 0.1667, 0.07], ["C", 0.6667, 0.5, 0.07], ["C", 0.8333, 0.8333, 0.07], ["C", 0.6667, 1.0, 0.07], ["C", 0.8333, 0.3333, 0.07], ["C", 0.0, 0.6667, 0.07], ["C", 0.0, 0.1667, 0.07], ["Si", 0.1667, 0.5, 0.1121], ["Si", 0.3333, 0.8333, 0.1121], ["Si", 0.1667, 1.0, 0.1121], ["Si", 0.3333, 0.3333, 0.1121], ["Si", 0.5, 0.6667, 0.1121], ["Si", 0.5, 0.1667, 0.1121], ["Si", 0.6667, 0.5, 0.1121], ["Si", 0.8333, 0.8333, 0.1121], ["Si", 0.6667, 1.0, 0.1121], ["Si", 0.8333, 0.3333, 0.1121], ["Si", 0.0, 0.6667, 0.1121], ["Si", 0.0, 0.1667, 0.1121], ["C", 0.1667, 0.6667, 0.1262], ["C", 0.3333, 0.0, 0.1262], ["C", 0.1667, 0.1667, 0.1262], ["C", 0.3333, 0.5, 0.1262], ["C", 0.5, 0.8333, 0.1262], ["C", 0.5, 0.3333, 0.1262], ["C", 0.6667, 0.6667, 0.1262], ["C", 0.8333, 0.0, 0.1262], ["C", 0.6667, 0.1667, 0.1262], ["C", 0.8333, 0.5, 0.1262], ["C", 0.0, 0.8333, 0.1262], ["C", 0.0, 0.3333, 0.1262], ["Si", 0.1667, 0.6667, 0.1682], ["Si", 0.3333, 0.0, 0.1682], ["Si", 0.1667, 0.1667, 0.1682], ["Si", 0.3333, 0.5, 0.1682], ["Si", 0.5, 0.8333, 0.1682], ["Si", 0.5, 0.3333, 0.1682], ["Si", 0.6667, 0.6667, 0.1682], ["Si", 0.8333, 0.0, 0.1682], ["Si", 0.6667, 0.1667, 0.1682], ["Si", 0.8333, 0.5, 0.1682], ["Si", 0.0, 0.8333, 0.1682], ["Si", 0.0, 0.3333, 0.1682], ["C", 1.0, 0.5, 0.1821], ["C", 0.1667, 0.8333, 0.1821], ["C", 0.0, 0.0, 0.1821], ["C", 0.1667, 0.3333, 0.1821], ["C", 0.3333, 0.6667, 0.1821], ["C", 0.3333, 0.1667, 0.1821], ["C", 0.5, 0.5, 0.1821], ["C", 0.6667, 0.8333, 0.1821], ["C", 0.5, 1.0, 0.1821], ["C", 0.6667, 0.3333, 0.1821], ["C", 0.8333, 0.6667, 0.1821], ["C", 0.8333, 0.1667, 0.1821], ["Si", 1.0, 0.5, 0.2242], ["Si", 0.1667, 0.8333, 0.2242], ["Si", 0.0, 0.0, 0.2242], ["Si", 0.1667, 0.3333, 0.2242], ["Si", 0.3333, 0.6667, 0.2242], ["Si", 0.3333, 0.1667, 0.2242], ["Si", 0.5, 0.5, 0.2242], ["Si", 0.6667, 0.8333, 0.2242], ["Si", 0.5, 1.0, 0.2242], ["Si", 0.6667, 0.3333, 0.2242], ["Si", 0.8333, 0.6667, 0.2242], ["Si", 0.8333, 0.1667, 0.2242], ["C", 0.1667, 0.6667, 0.2383], ["C", 0.3333, 0.0, 0.2383], ["C", 0.1667, 0.1667, 0.2383], ["C", 0.3333, 0.5, 0.2383], ["C", 0.5, 0.8333, 0.2383], ["C", 0.5, 0.3333, 0.2383], ["C", 0.6667, 0.6667, 0.2383], ["C", 0.8333, 0.0, 0.2383], ["C", 0.6667, 0.1667, 0.2383], ["C", 0.8333, 0.5, 0.2383], ["C", 0.0, 0.8333, 0.2383], ["C", 0.0, 0.3333, 0.2383], ["H", 0.1667, 0.6667, 0.2621], ["H", 0.3333, 0.0, 0.2621], ["H", 0.1667, 0.1667, 0.2621], ["H", 0.3333, 0.5, 0.2621], ["H", 0.5, 0.8333, 0.2621], ["H", 0.5, 0.3333, 0.2621], ["H", 0.6667, 0.6667, 0.2621], ["H", 0.8333, 0.0, 0.2621], ["H", 0.6667, 0.1667, 0.2621], ["H", 0.8333, 0.5, 0.2621], ["H", 0.0, 0.8333, 0.2621], ["H", 0.0, 0.3333, 0.2621], ["Al", 0.1219, 0.9055, 0.773], ["O", 0.1818, 0.6816, 0.6964], ["Mg", 0.1743, 0.1949, 0.9358], ["O", 0.5423, 0.9401, 0.7782], ["O", 0.7519, 0.4094, 0.7752], ["O", 0.9712, 0.33, 0.6935], ["Mg", 0.4549, 0.1311, 0.7107], ["Al", 0.3991, 0.4924, 0.8331], ["O", 0.8662, 0.9366, 0.8039], ["O", 0.683, 0.3415, 0.9632], ["O", 0.8494, 0.1656, 0.9651], ["O", 0.5912, 0.0562, 0.7136], ["O", 0.2114, 0.348, 0.7837], ["O", 0.998, 0.0228, 0.9649], ["O", 0.9498, 0.322, 0.8646], ["Al", 0.4902, 0.594, 0.9008], ["Mg", 0.6506, 0.9832, 0.6776], ["O", 0.7771, 0.6581, 0.7761], ["Mg", 0.1679, 0.4927, 0.6785], ["O", 0.1093, 0.933, 0.8626], ["O", 0.1993, 0.0445, 0.9169], ["Al", 0.1915, 0.7034, 0.7372], ["O", 0.8319, 0.0139, 0.8607], ["O", 0.7037, 0.3991, 0.8458], ["O", 0.4774, 0.0004, 0.9613], ["O", 0.818, 0.4428, 0.9089], ["O", 0.4707, 0.3186, 0.6941], ["Al", 0.4992, 0.657, 0.6672], ["Mg", 0.5378, 0.9356, 0.9199], ["Al", 0.8917, 0.1552, 0.8862], ["O", 0.8929, 0.9313, 0.915], ["Al", 0.7834, 0.0179, 0.8232], ["O", 0.7576, 0.0972, 0.9146], ["O", 0.8399, 0.6769, 0.9647], ["Mg", 0.8136, 0.297, 0.9383], ["Al", 0.6588, 0.0163, 0.7463], ["O", 0.3336, 0.6483, 0.6469], ["O", 0.9995, 0.9896, 0.6453], ["Al", 0.3069, 0.2982, 0.6703], ["O", 0.4805, 0.5301, 0.7495], ["O", 0.8141, 0.7597, 0.8631], ["O", 0.157, 0.142, 0.6914], ["Al", 0.5258, 0.2672, 0.8341], ["Mg", 0.7042, 0.5414, 0.8754], ["O", 0.0625, 0.2355, 0.9038], ["O", 0.8236, 0.1762, 0.6477], ["O", 0.2467, 0.8738, 0.7546], ["O", 0.0288, 0.764, 0.8004], ["O", 0.6101, 0.5426, 0.9128], ["O", 0.4842, 0.4922, 0.6465], ["O", 0.0188, 0.4853, 0.9623], ["O", 0.7065, 0.8746, 0.7469], ["O", 0.325, 0.448, 0.6957], ["Al", 0.9912, 0.5861, 0.9009], ["O", 0.4755, 0.7844, 0.6909], ["O", 0.5536, 0.1762, 0.8045], ["O", 0.9859, 0.8395, 0.6897], ["O", 0.4027, 0.1753, 0.8611], ["Mg", 0.8818, 0.3866, 0.7299], ["O", 0.3002, 0.972, 0.6907], ["O", 0.8225, 0.4663, 0.6944], ["Al", 0.7292, 0.2422, 0.7883], ["Mg", 0.9972, 0.8522, 0.9453], ["Mg", 0.0548, 0.3457, 0.8163], ["Mg", 0.6035, 0.4685, 0.7749], ["Mg", 0.3887, 0.9906, 0.7906], ["O", 0.9988, 0.4995, 0.6468], ["O", 0.4178, 0.6171, 0.8039], ["Al", 0.8493, 0.3525, 0.6679], ["Mg", 0.5395, 0.7143, 0.7258], ["Mg", 0.1284, 0.6991, 0.8291], ["O", 0.2221, 0.4221, 0.8475], ["O", 0.6831, 0.8679, 0.9624], ["O", 0.6124, 0.8638, 0.8324], ["O", 0.3957, 0.2625, 0.7512], ["O", 0.5291, 0.5845, 0.8605], ["O", 0.3341, 0.1656, 0.9634], ["O", 0.6453, 0.6631, 0.691], ["O", 0.6868, 0.3367, 0.6471], ["O", 0.4842, 0.9648, 0.6483], ["O", 0.3101, 0.4799, 0.911], ["Al", 0.3374, 0.8357, 0.676], ["O", 0.8222, 0.6664, 0.6473], ["Al", 0.3026, 0.2424, 0.7853], ["Mg", 0.6578, 0.4806, 0.6747], ["O", 0.175, 0.8629, 0.9636], ["Al", 0.6755, 0.8139, 0.8655], ["Al", 0.9639, 0.8614, 0.8889], ["O", 0.7856, 0.1981, 0.7549], ["Al", 0.408, 0.3862, 0.723], ["O", 0.659, 0.813, 0.6459], ["Al", 0.1516, 0.4074, 0.8851], ["Al", 0.8839, 0.4298, 0.847], ["Al", 0.9098, 0.5845, 0.7813], ["Al", 0.8322, 0.01, 0.9425], ["O", 0.3072, 0.1574, 0.6462], ["O", 0.2329, 0.0615, 0.7944], ["O", 0.0129, 0.5837, 0.7498], ["O", 0.3114, 0.6439, 0.748], ["Al", 0.3214, 0.0099, 0.9417], ["O", 0.9926, 0.604, 0.862], ["O", 0.4472, 0.3684, 0.8122], ["Mg", 0.9939, 0.6631, 0.6773], ["O", 0.1612, 0.8292, 0.6467], ["Mg", 0.9854, 0.1648, 0.6716], ["Mg", 0.99, 0.992, 0.7155], ["Mg", 0.7303, 0.5125, 0.9385], ["Al", 0.8161, 0.8152, 0.6718], ["Al", 0.2815, 0.0323, 0.8829], ["O", 0.564, 0.786, 0.8973], ["O", 0.1803, 0.3494, 0.9632], ["Al", 0.8196, 0.8383, 0.77], ["O", 0.832, 0.978, 0.6899], ["O", 0.3245, 0.8223, 0.8182], ["Al", 0.4698, 0.8057, 0.8072], ["O", 0.9879, 0.74, 0.9112], ["O", 0.1166, 0.5297, 0.9079], ["O", 0.3806, 0.9708, 0.9065], ["O", 0.168, 0.3237, 0.6471], ["O", 0.9818, 0.4911, 0.8113], ["Al", 0.3337, 0.5278, 0.7704], ["Mg", 0.9658, 0.8641, 0.8299], ["Al", 0.193, 0.507, 0.9423], ["O", 0.8313, 0.1938, 0.8129], ["O", 0.3287, 0.6557, 0.9624], ["O", 0.9937, 0.9258, 0.7537], ["Al", 0.1587, 0.9843, 0.6705]]}, "definitions": "The barrier for holes is the channel's valence edge less the insulator's, and that for electrons is the insulator's conduction edge less the channel's. By our own rule, the glass's valence edge passes over one filled level for every 20 anions, which in oxides usually puts it 0.2 to 0.7 eV under the highest, and with nitrogen can put it further. Its conduction edge passes over up to as many empty levels that are spread over fewer than ten atoms.", "run_times": ["r²SCAN and HSE06 on the channel's crystal (8 atoms): 8 s on 16 vCPUs (Intel Xeon).", "melt, quench and vibrations of the glass with PET-MAD, 6 runs (131 atoms): 1,795 to 3,274 s each on 4 vCPUs (AMD EPYC, Intel Xeon).", "r²SCAN relaxation of the glass in the DFT code, 6 runs (131 atoms): 74 to 202 s each on 16 vCPUs (AMD EPYC, Intel Xeon).", "levels of the glass in the DFT code, once with HSE06 and twice with dielectric-dependent PBE0, 6 runs (131 atoms): 227 to 406 s each on 16 vCPUs (AMD EPYC).", "melt and quench of the insulator on the channel with PET-MAD, 10 runs (295 atoms): 1,283 to 3,358 s each on 16 vCPUs (AMD EPYC).", "r²SCAN relaxation of the stack in the DFT code, 10 runs (391 atoms): 166 to 356 s each on 16 vCPUs (Intel Xeon)."]}